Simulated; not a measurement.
{"formula": "CdZnSn2As4", "space_group": "I-4", "property": "surface energy and band edges", "of": {"face": "(0 0 1)", "terminations": ["CdSn, with 2 As at 1.55 Å beneath it as cut", "2 As, with ZnSn at 1.42 Å beneath it as cut"]}, "method": {"name": "r²SCAN+rVV10 on a slab", "program": "dft"}, "notes": ["The cut breaks 5.6 Cd–As (2.63 Å) and 5.6 Sn–As (2.61 Å) bonds per nm², for the two new faces together.", "The slab's two sides differ, so its energy and stress are their means, and any pair of numbers is in the order of the terminations.", "The slab is bare and stoichiometric. A learned potential (PET-OMat) chose its cut.", "The values leave out spin–orbit coupling.", "The remaining notes are on the crystal's structure and ground state.", "The ground state's two gaps alone don't show whether spin–orbit coupling has inverted the bands."], "caution": "Some of these results are doubtful; see the notes after them.", "values": {"mean_surface_energy_J_per_m2": null, "ionisation_energy_eV": null, "electron_affinity_eV": null}, "structure": {"cell": {"a": 5.968, "c": 11.874}, "sites": [["Cd", "2a", 0, 0, 0], ["Zn", "2c", 0, 0.5, 0.25], ["Sn", "2b", 0, 0, 0.5], ["Sn", "2d", 0, 0.5, 0.75], ["As", "8g", 0.2376, 0.26, 0.3698]], "relaxed_in": "r²SCAN+rVV10", "starting_structure": "a calculated one from the Open Quantum Materials Database", "slab": {"atoms": 64, "thickness_A": 23.7, "surface_cell": {"a": 8.44, "b": 8.44, "gamma": 90.0}}}, "ground_state": {"method": "r²SCAN+rVV10", "program": "dft", "energy_above_hull_meV_per_atom": 6, "magnetic_order": "none"}, "notes_on_the_results": {"notes": ["As cut, the slab seems to have an electric field inside, from a polar cut or from charge that passes between its sides, and it wasn't relaxed. Another termination of this face needn't have one. Such a field tilts a slab's levels, and makes its energy depend on its thickness. So its figures are unreliable, and none is given as a value.", "The remaining notes are on the crystal's structure and ground state.", "In r²SCAN+rVV10, a gap as narrow as this crystal's is often half the real one, or less."], "on_the_method": {"known_error": "None applies, since it gives no value."}}, "run_times": {"this_property": ["The learned potential PET-OMat, first guess at the structure, which DFT may not use (8 atoms): 11 s on 4 vCPUs (Intel Xeon).", "The learned potential PET-OMat, screening and relaxations of candidate slabs, 4 runs (at most 128 atoms): from 51 s (1 face) to 3.9 min (14 faces) on 16 vCPUs (Intel Xeon), summing to 7.0 min.", "r²SCAN+rVV10 single point, 30 runs: from 18 s (24 atoms, 9 k-points, cell with vacuum) to 5.1 min (64 atoms, 40 k-points, cell with vacuum) on 16 vCPUs (AMD EPYC), summing to 45 min.", "r²SCAN+rVV10 single point, 2 runs (8 atoms): 15 s (128 k-points) and 22 s (140 k-points) on 4 vCPUs (AMD EPYC).", "r²SCAN+rVV10 relaxation in a fixed cell, 9 runs (cell with vacuum): from 45 s (24 atoms, 16 k-points, 4 steps) to 4.6 min (48 atoms, 8 k-points, 17 steps) on 16 vCPUs (AMD EPYC), summing to 19 min.", "r²SCAN+rVV10 single point with band energies, 3 runs (cell with vacuum): from 96 s (40 atoms, 16 k-points, bands at 20 k-points) to 4.7 min (64 atoms, 15 k-points, bands at 22 k-points) on 16 vCPUs (AMD EPYC), summing to 10 min.", "r²SCAN+rVV10 single point with band energies, 2 runs (8 atoms, bands at 1 k-point): 8 s (75 k-points) and 11 s (5×5×5 k-mesh) on 4 vCPUs (AMD EPYC).", "HSE06 single point (8 atoms, 75 k-points): 16 s on 16 vCPUs (AMD EPYC).", "HSE06 single point with band energies (8 atoms, 75 k-points, bands at 3 k-points): 57 s on 16 vCPUs (AMD EPYC).", "HSE06 single point, 2 runs (24 atoms, cell with vacuum): 9.9 min (9 k-points) and 20 min (12 k-points) on 16 vCPUs (AMD EPYC).", "HSE06 single point, 2 runs (48 atoms, 6 k-points, cell with vacuum): 34 min each on 32 vCPUs (AMD EPYC).", "Together these used 66 vCPU-hours.", "These runs were for 5 cuts of its faces together."]}}